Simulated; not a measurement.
{"formula": "La6Mg23P", "space_group": "Fm-3m", "property": "phonon-limited electrical resistivity", "method": {"name": "Harmonic phonons and their coupling to the electrons by linear response in r²SCAN, without spin–orbit coupling, and then the Boltzmann equation, whose result our own script scales to the converged plasma energy", "program": "dft", "known_error": "In our tests it gave 0.35 to 1.6 times the measured resistivities of 37 compounds, and typically 0.85 times."}, "notes": ["The mesh of phonons stands for a supercell 15 Å wide. The electrons' smearing of 0.4 eV, with which the phonons were calculated, can hide a weak charge-density wave. For the sums over the Fermi surface, the phonons and their coupling were interpolated onto a much denser mesh.", "In our tests on 20 superconductors, λ in r²SCAN was typically 1.5 times the value inferred from experiment."], "caution": "Some of these results are doubtful; see the notes after them.", "values": {"resistivity_300K_microohm_cm": 110, "resistivity_rise_300K_percent_per_K": 0.36, "resistivity_77K_microohm_cm": 19, "resistivity_of_8nm_wire_along_best_of_three_axes_300K_microohm_cm": null, "current_weighted_mean_free_path_300K_nm": 4.0, "drude_lifetime_300K_fs": 9.4, "electronic_thermal_conductivity_by_wiedemann_franz_300K_W_per_m_K": 6.5, "plasma_energy_eV": 2.2, "root_mean_square_fermi_speed_1e6_m_per_s": 0.22, "states_of_both_spins_at_fermi_level_per_eV_per_atom": 0.94, "electron_phonon_coupling_lambda": 0.5, "transport_electron_phonon_coupling": 0.48, "phonon_energy_below_which_half_of_the_transport_coupling_lies_meV": 12, "phonon_energy_below_which_half_of_the_resistivity_at_77K_lies_meV": 9.8}, "structure": {"cell": {"a": 14.628}, "sites": [["La", "24e", 0.2979, 0, 0], ["Mg", "4a", 0, 0, 0], ["Mg", "24d", 0, 0.25, 0.25], ["Mg", "32f", 0.1221, 0.1221, 0.1221], ["Mg", "32f", 0.3272, 0.3272, 0.3272], ["P", "4b", 0.5, 0.5, 0.5]], "relaxed_in": "r²SCAN", "starting_structure": "a measured one from the Crystallography Open Database"}, "ground_state": {"method": "r²SCAN", "program": "dft", "energy_above_hull_meV_per_atom": 0, "magnetic_order": "none"}, "notes_on_the_results": {"notes": ["The density of states is averaged over much less than 0.1 eV, and a mean over that range differs from it.", "In μΩ cm, the resistivity is 1207 times the transport coupling, λ_tr, over the square of the plasma energy in eV, times 0.96 for how fully 300 K excites the phonons, and times 0.94 for the rest: the current favours the states that scatter least, and the bands change within kT of the Fermi level. The rise with temperature and the value at 77 K are by Ziman's formula, which at 77 K lay 10 to 80% above the full Boltzmann equation in our tests.", "A square wire 8 nm wide along an edge of the cubic cell would have 153 μΩ cm, if its walls scatter every electron diffusely. That isn't converged, so it isn't among the values.", "The mean free path isn't scaled to the converged plasma energy, and its convergence with the mesh for the Fermi surface wasn't checked. With an eighth of the points on the mesh for the Fermi surface, the resistivity comes out 17% lower, and the wire's differs by 39%. That is usually mostly the coarser mesh's own error, and no error bar. The density of states on the mesh for the Fermi surface is 4% below the converged one, so λ is probably about as much too low. The figure that is given for the states at the Fermi level is the converged one, and not the mesh's. The phonons' own mesh wasn't refined. At q = (0.5, 0.5, 0.5) in the reciprocal axes of the cell that is given, where a distortion would double the primitive cell, the phonons are merely interpolated, so an instability there could be missed.", "The Fermi level lies on a narrow peak, where the density of states is 61% above its mean over about 0.2 eV either way. The smeared phonons don't feel that peak, and scattering would wash it out, so λ may be too high."]}, "run_times": {"this_property": ["r²SCAN single point (30 atoms, 16 k-points): 13 s on 4 vCPUs (AMD EPYC).", "r²SCAN single point (30 atoms, 5×5×5 k-mesh): 10 s on 16 vCPUs (AMD EPYC).", "r²SCAN relaxation (30 atoms, 4×4×4 k-mesh, 2 steps): 10 s on 16 vCPUs (AMD EPYC).", "r²SCAN DFPT electron–phonon coupling with its ground state, Boltzmann resistivity and Eliashberg equations (30 atoms, 32 k-points, 4-point q-mesh, 864-point fine k- and q-mesh): 9.4 h on 60 vCPUs (AMD EPYC).", "Together these used 566 vCPU-hours."]}}